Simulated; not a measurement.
{"formula": "BaCu3V2O8(OH)2", "space_group": "C2/m", "property": "band gap", "method": {"name": "HSE06, without phonons or spin–orbit coupling", "program": "dft", "known_error": "In our tests on nine magnetic oxides of copper, HSE06's gap was always wider than the measured one, by 1.4 eV on average."}, "notes": ["Whether the gap is direct is judged in the zone of the magnetic cell, which is twice as large as the crystal's primitive cell and folds its bands.", "Excitations within a partly filled d shell can absorb light far below this gap.", "The remaining notes are on the crystal's structure and ground state.", "r²SCAN can choose the wrong magnetic order, or give one to a crystal that really has none."], "caution": "The crystal's structure or ground state is in some doubt; see the notes after the results.", "structure": {"cell": {"a": 10.162, "b": 5.954, "c": 7.878, "beta": 118.54}, "sites": [["Ba", "2a", 0, 0, 0], ["Cu", "2c", 0, 0, 0.5], ["Cu", "4f", 0.25, 0.25, 0.5], ["V", "4i", 0.4212, 0, 0.2308], ["O", "4i", 0.2108, 0, 0.623], ["O", "4i", 0.2845, 0, 0.2949], ["O", "4i", 0.3402, 0, 0.9891], ["O", "8j", 0.0299, 0.255, 0.3184], ["H", "4i", 0.2631, 0, 0.7695]], "relaxed_in": "r²SCAN", "starting_structure": "a measured one from the Crystallography Open Database"}, "values": {"band_gap_eV": 3.48, "gap_type": "indirect", "least_direct_gap_eV": 3.6, "sizes_of_the_largest_moments_within_atomic_spheres_μB": {"Cu": 0.77}}, "ground_state": {"method": "r²SCAN", "program": "dft", "energy_above_hull_meV_per_atom": 0, "band_gap_eV": 1.01, "magnetic_order": "antiferromagnetic"}, "notes_on_the_results": {"notes": ["The remaining notes are on the crystal's structure and ground state.", "In its magnetic order, a distortion shifts atoms by up to 0.07 Å, which is averaged out in the structure that is given."]}, "run_times": {"this_property": ["HSE06 single point with band energies (36 atoms, 18 k-points, bands at 6 k-points, spin-polarised): 2.1 min on 16 vCPUs (AMD EPYC)."]}}